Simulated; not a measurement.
{"formula": "CaFeO(AsO4)", "space_group": "P2_12_12_1", "property": "band gap", "method": {"name": "HSE06, without phonons or spin–orbit coupling", "program": "dft", "known_error": "In our tests on 44 magnetic insulators of 3d metals, HSE06 missed the measured gap, mostly an edge of absorption, by 0.7 eV on average, and was usually too wide."}, "notes": ["Excitations within a partly filled d shell can absorb light far below this gap.", "Coordinates of k are in the reciprocal axes of the conventional cell.", "The remaining notes are on the crystal's structure and ground state.", "r²SCAN+U can choose the wrong magnetic order, or give one to a crystal that really has none."], "values": {"band_gap_eV": 3.37, "gap_type": "indirect, but nearly direct", "valence_top_at": "zone-boundary point k = (0.5, 0, 0)", "conduction_bottom_at": "zone-boundary point k = (0.5, 0.5, 0)", "least_direct_gap_eV": 3.38, "least_direct_gap_at": "zone-boundary point k = (0.5, 0, 0)", "sizes_of_the_largest_moments_within_atomic_spheres_μB": {"Fe": 3.88}}, "structure": {"cell": {"a": 5.905, "b": 7.614, "c": 8.938}, "sites": [["Ca", "4a", 0.0207, 0.1573, 0.1648], ["Fe", "4a", 0.247, 0.2601, 0.5072], ["As", "4a", 0.0218, 0.6017, 0.6943], ["O", "4a", 0.0097, 0.136, 0.4178], ["O", "4a", 0.0092, 0.9237, 0.9215], ["O", "4a", 0.099, 0.7645, 0.5785], ["O", "4a", 0.231, 0.1332, 0.7194], ["O", "4a", 0.2423, 0.577, 0.8137]], "relaxed_in": "r²SCAN+U (U = 2.5 eV on Fe)", "starting_structure": "a calculated one from the Materials Project"}, "ground_state": {"method": "r²SCAN+U", "program": "dft", "energy_above_hull_meV_per_atom": 49, "band_gap_eV": 2.37, "magnetic_order": "antiferromagnetic"}, "run_times": {"this_property": ["HSE06 single point with band energies (32 atoms, 24 k-points, bands at 4 k-points, spin-polarised): 3.0 min on 16 vCPUs (AMD EPYC)."]}}